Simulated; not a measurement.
{"formula": "VSb2", "space_group": "Fddd", "property": "Bader charges", "method": {"name": "r²SCAN, with Bader's analysis of the density", "program": "our DFT code", "known_error": "In our tests on over 100 crystals, our DFT code's and VASP's mean charges of an element differed by 0.01 e in the median, and by about 0.3 e at most, in perchlorates, where our DFT code's match a calculation with all the electrons."}, "notes": ["Sites are numbered by element in the order of the structure's list, and are given only where an element's atoms differ by 0.05 e or more.", "A Bader charge is not an oxidation state: in a salt it's usually smaller, and in an alloy it also counts how the atoms share the space.", "Our own script averages the atoms' charges, and gives any maximum of the density on a bond between two like atoms of a non-metal or metalloid to those atoms.", "Electrons between the atoms, as in an electride, count as an atom's unless the density has a maximum there.", "The values leave out spin–orbit coupling.", "The remaining notes are on the crystal's structure and ground state.", "r²SCAN can give a metal moments that are too large, or that the real one lacks, and can choose the wrong order.", "r²SCAN's large moments on V made several metals' volumes over 5% too large in our tests."], "caution": "The crystal's structure or ground state is in some doubt; see the notes after the results.", "structure": {"origin_choice": 2, "cell": {"a": 5.413, "b": 9.929, "c": 18.609}, "sites": [["V", "16g", 0.125, 0.125, 0.2484], ["Sb", "16f", 0.125, 0.2964, 0.125], ["Sb", "16g", 0.125, 0.125, 0.5471]], "relaxed_in": "r²SCAN", "starting_structure": "a calculated one from the Open Quantum Materials Database"}, "values": {"mean_charges_e": {"V": 0.82, "Sb": -0.41}, "charges_of_unlike_sites_e": {"Sb1": -0.44, "Sb2": -0.38}, "mean_basin_volumes_Å3": {"V": 12.1, "Sb": 25.2}}, "ground_state": {"method": "r²SCAN", "program": "our DFT code", "energy_above_hull_meV_per_atom": 148, "magnetic_order": "antiferromagnetic"}, "notes_on_the_results": {"notes": ["The remaining notes are on the crystal's structure and ground state.", "Another structure of this formula, one built by analogy with a form of CrSb₂, in space group Pnnm, lies 93 meV per atom below the crystal.", "Another structure of this formula, a measured one (COD 8100157) in space group I4/mcm, lies 43 meV per atom below the crystal."]}, "run_times": {"this_property": ["Our DFT code, r²SCAN single point with Bader charges (12 atoms, 384 k-points, spin-polarised): 2.0 min on 16 vCPUs (Intel Xeon)."]}}